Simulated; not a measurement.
{"formula": "Sc3ZrPt2", "space_group": "Pmc2_1", "property": "relaxed structure and formation energy", "method": {"name": "r²SCAN", "program": "dft", "known_error": "On alloys and other crystals with few anions or none in our tests, it missed measured formation enthalpies by 0.05 eV per atom and volumes by 1.5% on average. Its competing phases and elements may have used any of our builds. Put on one zero, their energies agreed within 0.13 meV per atom in nine of ten, but about one magnetic run in fifty ended in another state."}, "notes": ["A learned potential took the relaxation's first steps, and DFT finished it. No distortion of lower symmetry was looked for, except any that an order of spins or orbitals brings, so the crystal may be unstable against one.", "The values with spin–orbit coupling rest on a further run, with no atom moved. All the others leave it out.", "The hull is built from a list of measured and predicted phases of these elements, in the same method. Most of those were relaxed by a learned potential and then loosely by DFT, which in a few left the potential's cell as it was.", "In our tests the cohesive energies of 22 transition metals missed by 0.4 eV per atom on average, and a compound carries its elements' errors in proportion.", "The states at the Fermi level are averaged over about 0.1 eV.", "A label such as Sc1 counts that element's sites, in the structure's order.", "The formation energy is relative to hcp Sc (ferromagnetic in r²SCAN, unlike the real metal; the moments lower that metal by about 40 meV per Sc atom), ω-Zr (lower in r²SCAN than its usual form) and fcc Pt.", "Our list of phases has no other structure of this formula, so none was compared."], "structure": {"cell": {"a": 4.523, "b": 8.252, "c": 6.548}, "sites": [["Sc", "2a", 0, 0.0758, 0], ["Sc", "2a", 0, 0.3266, 0.3648], ["Sc", "2b", 0.5, 0.1681, 0.6595], ["Zr", "2b", 0.5, 0.4237, 0.0204], ["Pt", "2a", 0, 0.3468, 0.7761], ["Pt", "2b", 0.5, 0.1562, 0.2514]], "relaxed_in": "r²SCAN", "before_relaxation": {"source": "a calculated one from the Alexandria database", "space_group": "Pmc2_1", "cell": {"a": 4.543, "b": 8.284, "c": 6.536}, "sites": [["Sc", "2a", 0, 0.073, 0], ["Sc", "2a", 0, 0.3258, 0.3634], ["Sc", "2b", 0.5, 0.1697, 0.6627], ["Zr", "2b", 0.5, 0.4263, 0.0227], ["Pt", "2a", 0, 0.3468, 0.7778], ["Pt", "2b", 0.5, 0.1545, 0.2521]]}}, "values": {"formation_energy_eV_per_atom": -0.995, "energy_above_hull_meV_per_atom": 18, "cohesive_energy_eV_per_atom": 5.85, "band_gap_eV": 0.0, "states_at_fermi_level_per_eV_per_atom": 0.86, "unenhanced_sommerfeld_coefficient_mJ_per_K2_per_mol_of_atoms": 2.03, "density_g_per_cm3": 8.37, "volume_Å3_per_atom": 20.37, "magnetic_order": "none", "formation_energy_with_spin_orbit_eV_per_atom": -0.997, "band_gap_with_spin_orbit_eV": 0.0, "states_at_fermi_level_with_spin_orbit_per_eV_per_atom": 0.83, "dimensions_of_bonding": 3, "is_polar": true, "nearest_neighbours_Å": {"Sc–Pt": 2.67, "Zr–Pt": 2.68}, "neighbours": {"Sc1": "5 Pt (1 at 2.67, 2 at 2.87 and 2 at 3.38 Å), 8 Sc at 3.16 to 3.50 Å and 2 Zr at 3.66 Å", "Sc2": "4 Pt (1 at 2.70 and 3 at 2.76 Å), 4 Sc (1 at 3.16, 2 at 3.25 and 1 at 3.44 Å) and 4 Zr (2 at 3.23 and 2 at 3.29 Å)", "Sc3": "4 Pt (1 at 2.67, 1 at 2.74 and 2 at 2.81 Å), 2 Zr at 3.17 and 3.49 Å and 6 Sc (2 at 3.20, 2 at 3.25 and 2 at 3.27 Å)", "Zr": "5 Pt (1 at 2.68, 2 at 2.84 and 2 at 3.39 Å), 8 Sc at 3.17 to 3.66 Å and 2 Zr at 3.51 Å", "Pt1": "5 Sc at 2.67 to 2.81 Å and 4 Zr (2 at 2.84 and 2 at 3.39 Å)", "Pt2": "8 Sc (6 at 2.67 to 2.87 and 2 at 3.38 Å) and 1 Zr at 2.68 Å"}, "lowest_mixture_of_other_formulas": [{"formula": "Sc2Pt", "space_group": "Pnma", "share_of_atoms": 0.5, "formation_energy_eV_per_atom": -1.047, "structure_is_from": "the Materials Project"}, {"formula": "ScZrPt", "space_group": "Pnma", "share_of_atoms": 0.5, "formation_energy_eV_per_atom": -0.979, "structure_is_from": "our own calculations"}], "energy_above_that_mixture_meV_per_atom": 18}, "notes_on_the_results": {"notes": ["The relaxed crystal is itself among the listed phases, one from Alexandria.", "No lower state came from starting with parallel or opposed spins."]}, "run_times": {"relaxation_and_ground_state": ["The learned potential PET-MAD, first guess at the structure, which DFT may not use (12 atoms): 10 s on 4 vCPUs (Intel Xeon).", "r²SCAN single point, 14 runs (12 atoms): from 17 s (144 k-points, light settings) to 52 s (144 k-points, spin-polarised, light settings) on 4 vCPUs (AMD EPYC), summing to 9.6 min.", "r²SCAN single point, 6 runs (12 atoms): from 14 s (360 k-points) to 20 s (144 k-points, spin-polarised, light settings) on 16 vCPUs (AMD EPYC), summing to 1.8 min.", "r²SCAN relaxation (12 atoms, 144 k-points, 5 steps): 18 s on 16 vCPUs (AMD EPYC).", "r²SCAN single point with band energies (12 atoms, 200 k-points, bands at 176 k-points): 26 s on 16 vCPUs (AMD EPYC).", "r²SCAN single point with density of states (12 atoms, 108 k-points, 864-point k-mesh for the density of states): 13 s on 16 vCPUs (AMD EPYC).", "r²SCAN+SOC single point with density of states (12 atoms, 108 k-points, 864-point k-mesh for the density of states): 66 s on 16 vCPUs (AMD EPYC).", "Together these used 1.7 vCPU-hours."]}}